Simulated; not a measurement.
{"formula": "Pb2TiO4", "space_group": "Pnma", "property": "refractive index and optical absorption", "method": {"name": "r²SCAN by independent particles, moved to HSE06's gap, without excitons, local fields, phonons or spin–orbit coupling", "program": "dft", "known_error": "In our tests on 54 crystals with direct gaps over 1.2 eV, it missed the refractive index measured below the gap by 3% on average, while Abbe numbers were about a quarter too high, and absorption near the edge was often only half the measured."}, "notes": ["If p, d or f levels of Pb form a band edge, spin–orbit coupling mixes them, which can brighten a weak or forbidden transition, though not one that parity forbids.", "The onsets share the error of HSE06's gap. In our tests on 25 oxides of early transition metals to which it gave 2 to 4 eV, HSE06 missed the measured gap, mostly an edge of absorption, by 0.4 eV on average, and was usually too wide.", "Coordinates of k are in the reciprocal axes of the conventional cell.", "The remaining notes are on the crystal's structure and ground state.", "The gap in r²SCAN is typically 20 to 30% too narrow, by our tests.", "With spin–orbit coupling a gap in r²SCAN is usually too narrow, so it needn't be nearer the real one than the gap without."], "caution": "Some of these results are doubtful; see the notes after them.", "structure": {"cell": {"a": 11.866, "b": 7.437, "c": 5.643}, "sites": [["Pb", "4a", 0, 0, 0], ["Pb", "4c", 0.2194, 0.25, 0.4924], ["Ti", "4c", 0.4015, 0.25, 0.9314], ["O", "4c", 0.0416, 0.25, 0.708], ["O", "4c", 0.4111, 0.25, 0.2548], ["O", "8d", 0.1672, 0.5589, 0.2909]], "relaxed_in": "r²SCAN", "starting_structure": "a calculated one from the Alexandria database"}, "values": {"refractive_index_at_long_wavelengths": 2.19, "electronic_permittivity": 4.8, "refractive_index_at_589_nm": 2.28, "refractive_index_at_589_nm_by_polarisation": {"along a": 2.24, "along b": 2.27, "along c": 2.32}, "birefringence_at_long_wavelengths": 0.072, "birefringence_at_589_nm": 0.081, "abbe_number": 19, "onset_of_direct_absorption_at_1_per_μm_eV": 3.98, "onset_above_band_gap_eV": 0.47, "onset_of_direct_absorption_at_10_per_μm_eV": 4.17, "direct_absorption_at_589_nm_per_μm": 0, "efficiency_of_an_ideal_solar_cell_0.5_μm_thick_by_direct_absorption_percent": 0.0}, "ground_state": {"method": "r²SCAN", "program": "dft", "energy_above_hull_meV_per_atom": 104, "magnetic_order": "none"}, "notes_on_the_results": {"notes": ["Every transition is moved up by 0.68 eV, which makes the least direct gap 3.98 eV, as in HSE06. The band gap in HSE06 is 3.50 eV, and without phonons nothing is absorbed between the two.", "The transition across r²SCAN's least direct gap, at the zone-boundary point k = (0.5, 0, 0), is weak: its Kane energy 2|p|²/m is 0.64 eV, as a mean over polarisations (1.6 along a, 0.00 along b and 0.30 along c). Several states lie at each end, and the Kane energy is summed over those at one end. The first transition at that point whose mean Kane energy is 1 eV or more lies 0.82 eV higher.", "Up to 11 eV, the mean ε₂, smoothed, has a peak of 8.7 at 6.8 eV.", "Spin–orbit coupling, which is left out, narrows the least direct gap by 0.28 eV, and may move the onsets by as much.", "The remaining notes are on the crystal's structure and ground state.", "Another structure of this formula, one built by analogy in space group P4_2/mbc, lies 84 meV per atom below the crystal."]}, "run_times": {"this_property": ["HSE06 single point with band energies (28 atoms, 16 k-points, bands at 5 k-points): 46 s on 16 vCPUs (AMD EPYC).", "r²SCAN single point with independent-particle optics, 2 runs (28 atoms, 36 k-points): 65 s (1 k-point for the optics, 68 empty bands) and 27 min (119 empty bands) on 4 vCPUs (AMD EPYC).", "Together these used 2.1 vCPU-hours."]}}